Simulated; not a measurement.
{"title": "Selective deposition: binding and first reactions of RuCp₂ [bis(cyclopentadienyl)ruthenium] on Si(110), with one H on each top Si atom", "notation": "A star marks what is bound to the surface. Cp is cyclopentadienyl.", "series": [{"series": "Selective deposition: RuCp₂ [bis(cyclopentadienyl)ruthenium] on each surface", "what_changes": "the surface"}, {"series": "Selective deposition: each precursor on Si(110), with one H on each top Si atom", "what_changes": "the precursor"}], "method": {"slab": "The slab was cut from the bulk crystal, with 5 atomic layers and an H-capped back. The lowest layer and its H are held. For this record DFT relaxed all but the 24 held atoms of the slab's 84 (Si₆₀H₂₄), in a periodic cell of 11.53 by 10.87 Å at 90° (1.25 nm²) that is 30 Å high.", "dft": "Plane-wave PAW DFT, with a cutoff of 510 eV (around which the plane waves fade out), a 2×2 mesh of k-points shifted from Γ by 0.5 and 0.5 of a step, Gaussian smearing of 0.01 eV and a dipole correction. Each gas is one molecule in a box, at the same cutoff. Structures were converged on r²SCAN+rVV10's own forces, to 0.03 eV/Å unless a doubt says otherwise, by our optimiser, in which a learned potential only chooses the next point. Each energy is then a single point with a search for lower electronic states, magnetic ones included. The values in HSE06-D3(BJ), optB88-vdW, rev-vdW-DF2 and ωB97M-V are such single points on r²SCAN+rVV10's structures, and not those methods' own minima or saddles. ωB97M-V was run only where r²SCAN+rVV10 gives the slab a gap of over 1.2 eV in all the states concerned.", "search_for_poses": "Poses of the whole molecule were proposed by the learned potential PET-MAD-S 1.6.0 and another learned potential, from 240 starts and by brief heating. DFT relaxed 6 of the lowest. The bound state is the lowest that stayed whole, of those and of the reactions' own starts, and a lower one may exist.", "search_for_reactions": "The sorts of reaction were chosen by rule, from the molecule's groups and the face's sites. Each was searched with the potential PET-MAD (PET-MAD-S 1.6, learned from r²SCAN without spin), with D3(BJ) added, from many docked starts at a few sites of each kind and from the lowest poses, by climbing from half-made bonds and by driving them. A second search with a learned potential proposed further paths. DFT followed the likeliest paths of the likeliest sorts, going by their tops and by how firmly their products are held. A product is its own path's, where one was joined, and a lower one may lie at another site. A saddle has a negative curvature in DFT, and was followed down on both sides. No barrier was searched for between the gas, the bound state and a path's own start. A lower path, or another reaction altogether, may exist.", "warnings": "The optimiser's points go through the program's interface for dynamics, which can warn of a trajectory's energy whenever the search jumps to an unrelated structure. A real change of electronic state at a given structure shows against its single point, and is then listed as a doubt.", "states": "All of these are r²SCAN+rVV10's, unless a key names another method. An atom's number is its place in the cell, and a bonded neighbour is any atom within about 1.3 times the sum of the covalent radii, which at a saddle can be a mere contact. Energies count from the surface before the step, with any arriving gas far away. An imaginary wavenumber is from DFT's curvature along a direction that the optimiser's model gave, so its size is a lower limit. Bader's charges are left out where their basins were doubtful, and on a slab with covalent bonds between like atoms, where their signs can mislead. Löwdin's are on another scale, and are too positive by the electrons that their orbitals miss, as their mean shows. A slab's gap and edges are those of the whole thin slab at its k-points, surface states and underside included, so they aren't the material's own. Those points omit Γ, so they can overstate even the slab's gap, and serve only to compare states. Where a molecule has no bound empty level, its LUMO is a state of its box. The dipole is the whole cell's, and is positive where its positive end is on top. Lists of vibrations hold the other atoms still, and so can give a smaller imaginary one. Positions are those of the molecule and the atoms that hold it, with the vacuum along +z."}, "known_errors": ["This method's transition states missed our check against measurements: r²SCAN+rVV10 put 18 of 19, mostly of small molecules on silicon and metals, lower against the gas than experiments do, and was off by 0.38 eV on average (76% of their mean size, or 3.7 decades in a rate at 250 °C), and rev-vdW-DF2 by 0.30 eV (59%). A second check judged r²SCAN+rVV10's mean errors by pass marks that we fixed beforehand. Its measurements are mostly of small molecules, and its desorptions mostly of weakly bound ones, near 200 K. The 55 free-energy barriers to desorption from metals were 22% off, mostly too high, which passes, but is no better than guessing one value for all (rev-vdW-DF2 was 30% off, mostly too low, and misses). Without Au and Ag r²SCAN+rVV10's error is 32%, which would miss. The 31 on bare oxides and graphite were 18% off, which passes (rev-vdW-DF2 was 29% off, and misses). The 20 prefactors of desorption were 1.5 decades off, mostly too high, which only just passes, but is no better than guessing one value for all. The 16 free-energy barriers to a first reaction on metals were 26% off, mostly too low, which misses (rev-vdW-DF2 was 26% off, mostly too low, and misses). The 14 free-energy barriers to a layer's decomposition on metals were 51% off, mostly too high, which misses, and is no better than guessing one value for all (rev-vdW-DF2 was 50% off, and misses). The worst was four times too high, in a perfect layer that left its fragments no free site, and 3 more layers gave no value. The 10 chances that a precursor reacts at a collision were 4.2 decades off, too high in 8, which misses, and is no better than guessing one value for all (rev-vdW-DF2 was 4.0 decades off, too high in 8, and misses). About half of those references are our estimates from the dose that saturates a face, whereas the calculation is for its best site. The 12 chances that H₂ or CH₄ reacts at a collision with a metal were 1.6 decades off, too high in 12, which passes (rev-vdW-DF2 was 1.0 decades off, too high in 10, and passes). The 43 full layers' densities were 27% off, which misses. On metals the outcome was right for 42 of 43 molecules that react on heating, and 18 of 27 that leave whole, which misses. Another 5 of its slowest cases hadn't ended. No rate was checked for a precursor of Mo, Ru or Hf, on a native oxide, or for any precursor on a layer.", "In r²SCAN+rVV10, 39 bound states moved by 0.02 eV on average (1% of the binding), and by 0.2 eV at most. The tops of 34 fastest reactions moved by 0.11 eV (11% of the barrier): four were lower by 0.1 to 0.5 eV, and three were higher, the worst by 0.8 and 1.2 eV. Once a slower reaction's top fell by 0.5 eV, which made it the fastest. Both searches share their potentials and their rules for sites, so they can miss the same path.", "Outside the rates, energies are electronic ones, extrapolated to no smearing, with no zero-point, thermal or entropy terms and no spin–orbit coupling. They hold for this slab and coverage, and the slab's size wasn't varied for this case.", "The face is one ideal slab, without steps, defects or impurities other than any that its description names, and it carries one such molecule in each cell.", "These are calculated steps on ideal slabs, and no forecast of whether or where a film grows, even where the methods agree. A rule that we built on such steps called 22 of 50 published cases of selective deposition rightly (44%), where always saying “no selectivity” gets 25."], "binding": {"value": {"quantity": "adsorption energy, which is negative where it binds. With its sign turned it's the barrier to desorption, if none lies in the way of adsorption", "eV": {"r²SCAN+rVV10": -0.42, "HSE06-D3(BJ)": -0.53, "optB88-vdW": -0.55, "rev-vdW-DF2": -0.41, "ωB97M-V": -0.51}, "agreement": "The slab's 5 methods with dispersion agree on the sign, and span 0.14 eV, or 33% of r²SCAN+rVV10's value."}, "relaxed_poses_above_the_lowest_in_r²SCAN+rVV10_eV": "0.00, 0.02, 0.02, 0.03, 0.03, 0.07. These are the relaxations' own energies, before any search for a lower magnetic state.", "held_by": "no bond or hydrogen bond, going by distances", "shortest_distances_Å": {"its H to the face's Si": 3.2}, "states": {"the surface alone": {"bonded_neighbours_Å": {"Si49": "H73 1.50, Si56 2.34, Si58 2.34, Si46 2.35", "H84": "Si60 1.50"}, "loewdin_charges_e": {"Si49": 0.14, "H84": -0.05, "mean of all atoms": 0.04}, "gap_eV": {"r²SCAN+rVV10": 2.07, "HSE06-D3(BJ)": 2.5}, "band_edges_from_the_vacuum_eV": {"r²SCAN+rVV10": {"highest_filled": -5.3, "lowest_empty": -3.23}, "HSE06-D3(BJ)": {"highest_filled": -5.52, "lowest_empty": -3.02}}, "dipole_e_Å": 0.0}, "the free molecule": {"bonded_neighbours_Å": {"Ru85": "10 C at 2.18 to 2.18", "H94": "C89 1.08", "H105": "C100 1.08"}, "loewdin_charges_e": {"Ru85": 0.64, "H94": 0.22, "H105": 0.22, "mean of all atoms": 0.04}, "homo_lumo_gap_eV": {"r²SCAN+rVV10": 4.29, "HSE06-D3(BJ)": 5.16}}, "the bound molecule": {"bonded_neighbours_Å": {"Si49": "H73 1.49, Si56 2.34, Si46 2.35, Si58 2.35", "H84": "Si60 1.50", "Ru85": "10 C at 2.18 to 2.18", "H94": "C89 1.08", "H105": "C100 1.08"}, "loewdin_charges_e": {"Si49": 0.13, "H84": -0.06, "Ru85": 0.65, "H94": 0.2, "H105": 0.2, "mean of all atoms": 0.04}, "gap_eV": {"r²SCAN+rVV10": 1.64, "HSE06-D3(BJ)": 2.5}, "dipole_e_Å": 0.07}}, "vibrations": {"method": "r²SCAN+rVV10, harmonic, with imaginary wavenumbers written as negative", "moving_atoms": "C10H10Ru", "zero_point_energy_less_the_reactants_eV": 0.01, "wavenumbers_per_cm": [3235, 3235, 3225, 3224, 3221, 3220, 3211, 3210, 3206, 3203, 1433, 1432, 1432, 1431, 1384, 1383, 1363, 1362, 1271, 1271, 1121, 1119, 1070, 1070, 1060, 1060, 1019, 1016, 1008, 1004, 897, 894, 886, 884, 848, 848, 847, 845, 823, 820, 819, 813, 806, 804, 606, 605, 598, 597, 457, 456, 391, 391, 381, 330, 151, 149, 69, 55, 36, 31, 24, 16, 8]}, "positions_Å": "Si46 5.77 2.72 12.96; Si49 5.76 4.08 14.87; Si56 3.84 5.43 14.87; Si58 7.68 5.43 14.89; Si60 11.53 5.43 14.88; H73 5.75 3.19 16.07; H84 11.55 6.31 16.08; Ru85 7.73 6.05 19.57; C86 6.69 4.60 20.82; C87 7.60 3.91 19.96; C88 7.21 4.17 18.61; C89 6.06 5.02 18.64; C90 5.74 5.28 20.00; H91 6.72 4.60 21.90; H92 8.43 3.29 20.27; H93 7.69 3.78 17.72; H94 5.52 5.40 17.78; H95 4.93 5.89 20.36; C96 9.75 6.82 19.88; C97 8.85 7.49 20.76; C98 7.89 8.19 19.96; C99 8.19 7.94 18.59; C100 9.34 7.09 18.54; H101 10.59 6.21 20.18; H102 8.89 7.49 21.84; H103 7.07 8.79 20.33; H104 7.65 8.32 17.74; H105 9.82 6.72 17.64"}, "reactions": [{"sort": "exchange of its C₅H₅ with the face's Si–H", "equation": "Si–H* + RuCp₂ → Si–Ru(C₅H₅)* + CpH", "reacting_bonds": {"where_the_path's_search_began": "at a SiH bonded to three Si, with that group's own hydrogen", "bonds_to_form": ["H76–C96", "Ru85–Si52"], "bonds_to_break": ["Si52–H76"], "bonds_free_to_break_or_stay": ["Ru85–C96", "Ru85–C97", "Ru85–C98", "Ru85–C99", "Ru85–C100"]}, "outcome": "Two saddles were found on the path.", "doubts": ["Some of these results are doubtful; see the notes after them."], "clusters": "A value “on a cluster” is the slab's in HSE06-D3(BJ), plus the named method's less HSE06-D3(BJ)'s on C10H30RuSi10, which is cut from each structure around the reacting atoms, with H on its 13 cut bonds. A gas is its own cluster. Those runs are the DFT code's, all-electron and scalar-relativistic, with the functionals in x2c-TZVPPall with added diffuse functions, and with no counterpoise correction. Whatever the cluster leaves out, such as most of a molecule's binding by dispersion, stays the hybrid's. As a test of the cut, the change from r²SCAN+rVV10 to HSE06-D3(BJ) in the barrier differs by 0.01 eV between cluster and slab, or 0% of that value.", "values": [{"quantity": "barrier, from the bound molecule to the highest saddle", "eV": {"r²SCAN+rVV10": 2.37, "HSE06-D3(BJ)": 2.52, "optB88-vdW": 2.23, "rev-vdW-DF2": 2.28}, "agreement": "The slab's 4 methods with dispersion span 0.29 eV, or 12% of r²SCAN+rVV10's value."}, {"quantity": "energy of the highest saddle, from the reactants apart", "eV": {"r²SCAN+rVV10": 1.95, "HSE06-D3(BJ)": 1.99, "optB88-vdW": 1.68, "rev-vdW-DF2": 1.87, "ωB97M-V on a cluster": 2.38}, "agreement": "The slab's 4 methods with dispersion agree on the sign, and span 0.31 eV, or 16% of r²SCAN+rVV10's value."}, {"quantity": "energy of the path's last minimum, from the reactants apart. It lies near or above the products apart, and no barrier between the two is known", "eV": {"r²SCAN+rVV10": 1.65, "HSE06-D3(BJ)": 1.63, "optB88-vdW": 1.42, "rev-vdW-DF2": 1.61, "ωB97M-V on a cluster": 1.92}, "agreement": "The slab's 4 methods with dispersion agree on the sign, and span 0.23 eV, or 14% of r²SCAN+rVV10's value."}, {"quantity": "reaction energy with the by-product in the gas, from the reactants apart", "eV": {"r²SCAN+rVV10": 1.06, "HSE06-D3(BJ)": 1.04, "optB88-vdW": 0.92, "rev-vdW-DF2": 0.93, "ωB97M-V on a cluster": 1.32}, "agreement": "The slab's 4 methods with dispersion agree on the sign, and span 0.14 eV, or 13% of r²SCAN+rVV10's value."}], "states": [{"state": "the path's start", "is": "a minimum", "energy_eV": -0.4, "lengths_Å": {"H76–C96": 4.29, "Ru85–Si52": 4.86, "Si52–H76": 1.49, "Ru85–C96": 2.18, "Ru85–C97": 2.18, "Ru85–C98": 2.18, "Ru85–C99": 2.18, "Ru85–C100": 2.18}, "bonded_neighbours_Å": {"Si52": "H76 1.49, Si57 2.34, Si59 2.35, Si47 2.35", "H76": "Si52 1.49", "Ru85": "10 C at 2.18 to 2.18", "C96": "H101 1.08, C97 1.43, C100 1.43, Ru85 2.18", "C97": "H102 1.08, C96 1.43, C98 1.43, Ru85 2.18", "C98": "H103 1.08, C99 1.43, C97 1.43, Ru85 2.18", "C99": "H104 1.08, C98 1.43, C100 1.43, Ru85 2.18", "C100": "H105 1.08, C99 1.43, C96 1.43, Ru85 2.18"}, "loewdin_charges_e": {"Si52": 0.13, "H76": -0.06, "Ru85": 0.64, "C96": -0.19, "C97": -0.19, "C98": -0.19, "C99": -0.19, "C100": -0.19, "mean of all atoms": 0.04}, "gap_eV": {"r²SCAN+rVV10": 1.63, "HSE06-D3(BJ)": 2.5}, "dipole_e_Å": 0.07}, {"state": "saddle 1", "is": "a saddle", "energy_eV": 1.95, "lengths_Å": {"H76–C96": 3.47, "Ru85–Si52": 3.56, "Si52–H76": 1.56, "Ru85–C96": 2.38, "Ru85–C97": 2.19, "Ru85–C98": 2.37, "Ru85–C99": 2.84, "Ru85–C100": 2.84}, "angles_deg": {"Si52–H76–C96": 148, "Ru85–C96–H76": 38, "H76–Si52–Ru85": 21, "C96–Ru85–Si52": 108, "C97–Ru85–Si52": 83, "C98–Ru85–Si52": 99, "C99–Ru85–Si52": 129, "C100–Ru85–Si52": 135}, "imaginary_wavenumber_per_cm": 138, "bonded_neighbours_Å": {"Si52": "H76 1.56, Si57 2.35, Si59 2.35, Si47 2.38", "H76": "Si52 1.56", "Ru85": "8 C at 2.08 to 2.38", "C96": "H101 1.08, C97 1.42, C100 1.45, Ru85 2.38", "C97": "H102 1.08, C98 1.42, C96 1.42, Ru85 2.19", "C98": "H103 1.08, C97 1.42, C99 1.45, Ru85 2.37", "C99": "H104 1.08, C100 1.38, C98 1.45", "C100": "H105 1.08, C99 1.38, C96 1.45"}, "loewdin_charges_e": {"Si52": 0.11, "H76": -0.09, "Ru85": 0.67, "C96": -0.26, "C97": -0.23, "C98": -0.25, "C99": -0.17, "C100": -0.17, "mean of all atoms": 0.04}, "gap_eV": {"r²SCAN+rVV10": 1.03, "HSE06-D3(BJ)": 1.6}, "dipole_e_Å": 0.21}, {"state": "intermediate 1", "is": "a minimum", "energy_eV": 1.07, "lengths_Å": {"H76–C96": 2.69, "Ru85–Si52": 2.45, "Si52–H76": 2.09, "Ru85–C96": 2.3, "Ru85–C97": 2.12, "Ru85–C98": 2.36, "Ru85–C99": 3.0, "Ru85–C100": 2.97}, "other_bonds_since_the_reactants": "H76–Ru85 formed"}, {"state": "saddle 2", "is": "a saddle", "energy_eV": 1.93, "lengths_Å": {"H76–C96": 1.53, "Ru85–Si52": 2.43, "Si52–H76": 2.72, "Ru85–C96": 2.21, "Ru85–C97": 2.27, "Ru85–C98": 3.21, "Ru85–C99": 3.63, "Ru85–C100": 3.13}, "angles_deg": {"Si52–H76–C96": 114, "Ru85–C96–H76": 48, "H76–Si52–Ru85": 36, "C96–Ru85–Si52": 103, "C97–Ru85–Si52": 104, "C98–Ru85–Si52": 125, "C99–Ru85–Si52": 137, "C100–Ru85–Si52": 127}, "imaginary_wavenumber_per_cm": 840, "bonded_neighbours_Å": {"Si52": "Si59 2.35, Si57 2.37, Si47 2.45, Ru85 2.43", "H76": "Ru85 1.63", "Ru85": "H76 1.63, C88 2.16, C87 2.17, C96 2.21, C86 2.22, C89 2.25, C90 2.25, C97 2.27, Si52 2.43", "C96": "H101 1.09, C97 1.46, C100 1.48, Ru85 2.21", "C97": "H102 1.09, C98 1.39, C96 1.46, Ru85 2.27", "C98": "H103 1.08, C97 1.39, C99 1.43", "C99": "H104 1.08, C100 1.37, C98 1.43", "C100": "H105 1.08, C99 1.37, C96 1.48"}, "loewdin_charges_e": {"Si52": -0.06, "H76": 0.08, "Ru85": 0.58, "C96": -0.18, "C97": -0.22, "C98": -0.11, "C99": -0.16, "C100": -0.14, "mean of all atoms": 0.04}, "gap_eV": {"r²SCAN+rVV10": 0.96, "HSE06-D3(BJ)": 1.48}, "dipole_e_Å": 0.68}, {"state": "the path's end", "is": "a minimum", "energy_eV": 1.65, "lengths_Å": {"H76–C96": 1.15, "Ru85–Si52": 2.45, "Si52–H76": 3.22, "Ru85–C96": 2.41, "Ru85–C97": 2.22, "Ru85–C98": 3.29, "Ru85–C99": 3.89, "Ru85–C100": 3.48}, "bonded_neighbours_Å": {"Si52": "Si59 2.36, Si57 2.36, Si47 2.44, Ru85 2.45", "H76": "C96 1.15, Ru85 1.94", "Ru85": "H76 1.94, C87 2.13, C86 2.14, C90 2.14, C88 2.17, C89 2.22, C97 2.22, C96 2.41, Si52 2.45", "C96": "H101 1.09, H76 1.15, C100 1.49, C97 1.50, Ru85 2.41", "C97": "H102 1.10, C98 1.37, C96 1.50, Ru85 2.22", "C98": "H103 1.08, C97 1.37, C99 1.44", "C99": "H104 1.08, C100 1.36, C98 1.44", "C100": "H105 1.08, C99 1.36, C96 1.49"}, "loewdin_charges_e": {"Si52": -0.13, "H76": 0.17, "Ru85": 0.57, "C96": -0.23, "C97": -0.2, "C98": -0.12, "C99": -0.14, "C100": -0.14, "mean of all atoms": 0.04}, "gap_eV": {"r²SCAN+rVV10": 1.27, "HSE06-D3(BJ)": 1.86}, "dipole_e_Å": 0.77, "other_bonds_since_the_reactants": "H76–Ru85 formed"}, {"state": "the surface after the step", "is": "a minimum", "lengths_Å": {"Ru85–Si52": 2.47}, "bonded_neighbours_Å": {"Si52": "Si47 2.33, Si57 2.38, Si59 2.40, Ru85 2.47", "Ru85": "H82 1.61, H84 1.85, C90 2.17, C86 2.17, C87 2.22, C89 2.26, C88 2.27, Si52 2.47, Si58 2.52"}, "loewdin_charges_e": {"Si52": 0.0, "Ru85": 0.52, "mean of all atoms": 0.04}, "gap_eV": {"r²SCAN+rVV10": 1.48, "HSE06-D3(BJ)": 2.01}, "band_edges_from_the_vacuum_eV": {"r²SCAN+rVV10": {"highest_filled": -4.43, "lowest_empty": -2.95}, "HSE06-D3(BJ)": {"highest_filled": -4.68, "lowest_empty": -2.67}}, "dipole_e_Å": 0.56, "other_bonds_since_the_reactants": "Si58–Ru85, H82–Ru85 and H84–Ru85 formed, and Si58–H82 parted"}, {"state": "the leaving gas", "is": "a molecule of C₅H₆", "lengths_Å": {"H76–C96": 1.1}, "bonded_neighbours_Å": {"H76": "C96 1.10", "C96": "H101 1.10, H76 1.10, C100 1.50, C97 1.50", "C97": "H102 1.08, C98 1.35, C96 1.50", "C98": "H103 1.08, C97 1.35, C99 1.46", "C99": "H104 1.08, C100 1.35, C98 1.46", "C100": "H105 1.08, C99 1.35, C96 1.50"}, "loewdin_charges_e": {"H76": 0.23, "C96": -0.28, "C97": -0.14, "C98": -0.14, "C99": -0.14, "C100": -0.14, "mean of all atoms": 0.04}, "homo_lumo_gap_eV": {"r²SCAN+rVV10": 4.15, "HSE06-D3(BJ)": 5.0}}], "vibrations_at_its_top": {"method": "r²SCAN+rVV10, harmonic, with imaginary wavenumbers written as negative", "moving_atoms": "C10H11Ru", "zero_point_energy_less_the_reactants_eV": -0.07, "wavenumbers_per_cm": [3241, 3237, 3232, 3220, 3219, 3214, 3213, 3207, 3204, 3191, 1595, 1492, 1434, 1421, 1416, 1374, 1365, 1363, 1352, 1271, 1268, 1125, 1120, 1067, 1066, 1064, 1059, 1016, 1015, 995, 988, 903, 901, 888, 870, 862, 843, 838, 835, 829, 820, 810, 774, 766, 734, 724, 641, 595, 588, 571, 516, 440, 422, 389, 287, 242, 160, 120, 83, 66, 65, 47, 27, 20, 16, -186]}, "positions_Å": {"saddle 1": "Si47 9.61 8.17 13.04; Si52 9.62 9.54 14.99; Si57 7.68 10.86 14.92; Si59 11.54 10.88 14.85; H76 9.69 8.79 16.36; Ru85 9.38 9.02 18.50; C86 10.63 10.78 18.61; C87 11.42 9.63 18.27; C88 11.33 8.67 19.32; C89 10.43 9.19 20.30; C90 10.00 10.50 19.86; H91 10.51 11.67 18.02; H92 11.98 9.50 17.36; H93 11.83 7.71 19.34; H94 10.11 8.71 21.21; H95 9.31 11.14 20.38; C96 7.98 7.14 18.88; C97 7.46 8.10 17.98; C98 7.03 9.23 18.73; C99 7.06 8.83 20.12; C100 7.62 7.58 20.21; H101 8.33 6.15 18.62; H102 7.44 8.01 16.91; H103 6.53 10.10 18.33; H104 6.73 9.45 20.95; H105 7.82 7.03 21.13", "the surface after the step": "Si47 9.59 8.18 12.84; Si52 9.56 9.15 14.96; Si57 7.76 10.71 14.90; Si59 11.42 10.66 14.94; Ru85 9.30 7.14 16.39; C86 9.05 8.37 18.17; C87 10.30 7.70 18.28; C88 10.03 6.29 18.35; C89 8.64 6.09 18.27; C90 8.02 7.37 18.12; H91 8.90 9.44 18.14; H92 11.28 8.16 18.35; H93 10.77 5.50 18.43; H94 8.12 5.14 18.30; H95 6.96 7.56 18.04"}, "notes_on_the_results": {"doubts": ["By the surface after the step, Si58–H82 parted too. The energies include that."]}}, {"sort": "scission of its Ru–C₅H₅ bond", "equation": "RuCp₂ → Ru(C₅H₅)* + C₅H₅*, opening one of the face's Si–Si bonds", "outcome": "DFT joined no sound path from the reactants to the product. Nor did it find a saddle near the proposed top. The path gave no sound product, so that was searched for apart, with the potential, and relaxed by DFT.", "doubts": ["Some of these results are doubtful; see the notes after them."], "values": [{"quantity": "barrier, from the bound molecule to the constrained top", "eV": {"r²SCAN+rVV10": 3.36, "HSE06-D3(BJ)": 3.41, "optB88-vdW": 3.24, "rev-vdW-DF2": 3.22, "ωB97M-V": 3.78}, "agreement": "The slab's 5 methods with dispersion span 0.56 eV, or 17% of r²SCAN+rVV10's value."}, {"quantity": "energy of the constrained top, from the reactants apart", "eV": {"r²SCAN+rVV10": 2.94, "HSE06-D3(BJ)": 2.89, "optB88-vdW": 2.69, "rev-vdW-DF2": 2.82, "ωB97M-V": 3.26}, "agreement": "The slab's 5 methods with dispersion agree on the sign, and span 0.57 eV, or 19% of r²SCAN+rVV10's value."}, {"quantity": "reaction energy with all the products on the surface, from the reactants apart", "eV": {"r²SCAN+rVV10": 0.86, "HSE06-D3(BJ)": 0.72, "optB88-vdW": 0.76, "rev-vdW-DF2": 0.8, "ωB97M-V": 1.04}, "agreement": "The slab's 5 methods with dispersion agree on the sign, and span 0.32 eV, or 37% of r²SCAN+rVV10's value."}], "notes": ["HSE06-D3(BJ)'s values are less sure, since the program warned of the surface after the step (dispersion reference change)."], "states": [{"state": "the constrained top", "lengths_Å": {"Ru85–Si58": 2.33, "C98–Si49": 1.93, "Ru85–C96": 3.34, "Ru85–C97": 2.89, "Ru85–C98": 3.8, "Ru85–C99": 4.57, "Ru85–C100": 4.33, "Si58–Si49": 2.69}, "bonded_neighbours_Å": {"Si49": "H73 1.55, C98 1.93, Si56 2.35, Si46 2.36, Si58 2.69", "Si58": "H82 1.74, Ru85 2.33, Si40 2.39, Si51 2.51, Si49 2.69", "Ru85": "H82 1.67, C89 2.15, C88 2.16, C90 2.19, C87 2.21, C86 2.23, Si58 2.33, Si51 2.56", "C96": "H101 1.08, C97 1.37, C100 1.44", "C97": "H102 1.08, C96 1.37, C98 1.48", "C98": "H103 1.10, C97 1.48, C99 1.49, Si49 1.93", "C99": "H104 1.08, C100 1.35, C98 1.49", "C100": "H105 1.08, C99 1.35, C96 1.44"}, "loewdin_charges_e": {"Si49": 0.39, "Si58": 0.01, "Ru85": 0.52, "C96": -0.11, "C97": -0.17, "C98": -0.32, "C99": -0.1, "C100": -0.16, "mean of all atoms": 0.04}, "gap_eV": {"r²SCAN+rVV10": 1.25, "HSE06-D3(BJ)": 1.8}, "dipole_e_Å": 0.58}, {"state": "the settled product", "bonded_neighbours_Å": {"Si49": "H73 1.50, Si46 2.32, Si56 2.32, Si58 2.33", "Si58": "Si40 2.32, Si49 2.33, Si51 2.39, Ru85 2.53", "Ru85": "H82 1.61, H74 1.62, C89 2.24, C86 2.25, C88 2.26, C87 2.26, C90 2.26, Si50 2.48, Si56 2.49, Si58 2.53", "C86": "H91 1.08, C90 1.42, C87 1.43, Ru85 2.25", "C87": "H92 1.08, C88 1.42, C86 1.43, Ru85 2.26", "C88": "H93 1.08, C87 1.42, C89 1.43, Ru85 2.26", "C89": "H94 1.08, C90 1.43, C88 1.43, Ru85 2.24", "C90": "H95 1.08, C86 1.42, C89 1.43, Ru85 2.26"}, "loewdin_charges_e": {"Si49": 0.1, "Si58": 0.06, "Ru85": 0.48, "C86": -0.17, "C87": -0.17, "C88": -0.17, "C89": -0.17, "C90": -0.17, "mean of all atoms": 0.04}, "gap_eV": {"r²SCAN+rVV10": 1.93, "HSE06-D3(BJ)": 2.37}, "dipole_e_Å": 0.51}], "notes_on_the_results": {"doubts": ["Its top is no saddle, but a structure on the way that stands in for one, so it's rough.", "The surface after the step isn't the equation's product, since Ru85–Si49 parted again as it relaxed."]}}], "rates": {"about": "Rates are by transition-state theory, from each named method's energies on r²SCAN+rVV10's structures, with a value for each temperature. The spread is the range of the methods' logarithms. rev-vdW-DF2 and optB88-vdW are close kin, so their agreement shows little. Gases are ideal, with their translation, rigid rotation, symmetry number and spin. Calculated vibrations are r²SCAN+rVV10's harmonic ones, of the whole molecule and of the surface's light atoms that it engages. A small imaginary one counts as real, and any under 50 cm⁻¹ is raised to that. Estimated vibrations come from a rule of ours, which turns a gas's rigid motions into soft vibrations and is fitted to calculated ones, so their prefactors are only typical ones. On 919 calculated states, most of them outside that fit, it misses the free energy's thermal part by 12% on average (about 13-fold in a rate at 280 °C), and by far more with bulky ligands, so it's shifted to match a like calculated state where there is one. Every site is taken to cover 0.2 nm², to match the calculated one, to ignore its neighbours and to trap each molecule that strikes it while it's empty. Desorption follows from that by detailed balance. “At once” marks a constant over kT/h, about 10¹³ s⁻¹, where this theory fails and no spread is given. A reaction's rate is how fast an unreacted site is converted for good, if that were its only reaction. A product can fall back until its by-product leaves, or until a further step uses it up, which is assumed to take a second. Only the time that a site spends unreacted is counted, so a rate can exceed that step's. The rate includes the wait for a molecule, so it can't exceed the collisions, and methods that all reach that limit may still differ on the barrier. Tunnelling, other conformers and a weakly bound molecule's free gliding are left out, so the spread isn't the whole error. These are single steps on an ideal face, and not rates of growth.", "celsius": [150, 250, 350, 450], "gas_pressure_Pa": 10, "log10_collisions_with_a_site_per_second": [4.2, 4.2, 4.1, 4.1], "the_whole_molecule": {"vibrations": "calculated", "entropy_of_adsorption_J_per_mol_K_at_250_C_and_1_bar": -155, "desorption": {"log10_prefactor_per_second_at_250_C": 16.1, "arrhenius_activation_energy_eV_at_250_C": {"r²SCAN+rVV10": 0.32, "optB88-vdW": 0.44, "HSE06-D3(BJ)": 0.42, "ωB97M-V": 0.41}, "log10_rate_constant_per_second": {"r²SCAN+rVV10": [12.3, 13.0, "at once", "at once"], "rev-vdW-DF2": [12.5, "at once", "at once", "at once"], "optB88-vdW": [10.8, 11.8, 12.5, 12.9], "HSE06-D3(BJ)": [11.1, 12.0, 12.7, 13.1], "ωB97M-V": [11.2, 12.2, 12.8, "at once"], "spread": [1.7, null, null, null]}}, "log10_share_of_sites_taken_if_it_did_not_react": {"r²SCAN+rVV10": [-8.1, -8.8, -9.4, -9.7], "rev-vdW-DF2": [-8.3, -9.0, -9.5, -9.8], "optB88-vdW": [-6.6, -7.6, -8.3, -8.8], "HSE06-D3(BJ)": [-6.8, -7.9, -8.5, -9.0], "ωB97M-V": [-7.0, -8.0, -8.6, -9.1], "spread": [1.7, 1.4, 1.2, 1.0]}}, "reactions": [{"equation": "Si–H* + RuCp₂ → Si–Ru(C₅H₅)* + CpH", "vibrations": "calculated", "over_its_transition_state_from_the_bound_molecule": {"log10_prefactor_per_second_at_250_C": 13.2, "arrhenius_activation_energy_eV_at_250_C": {"r²SCAN+rVV10": 2.33, "rev-vdW-DF2": 2.23, "optB88-vdW": 2.18, "HSE06-D3(BJ)": 2.47}, "log10_rate_constant_per_second": {"r²SCAN+rVV10": [-14.5, -9.2, -5.6, -3.0], "rev-vdW-DF2": [-13.4, -8.3, -4.8, -2.3], "optB88-vdW": [-12.8, -7.8, -4.4, -2.0], "HSE06-D3(BJ)": [-16.2, -10.6, -6.7, -4.0], "spread": [3.4, 2.8, 2.3, 2.0]}}, "log10_reverse_rate_constant_per_second": {"r²SCAN+rVV10": [10.3, 10.8, 11.2, 11.5], "rev-vdW-DF2": [10.7, 11.2, 11.5, 11.7], "optB88-vdW": [10.8, 11.2, 11.5, 11.8], "HSE06-D3(BJ)": [9.6, 10.3, 10.7, 11.1], "spread": [1.2, 0.9, 0.8, 0.7]}, "log10_chance_that_a_colliding_molecule_reacts_before_it_leaves": {"r²SCAN+rVV10": [-26.7, -22.2, -19.1, -16.8], "rev-vdW-DF2": [-25.8, -21.5, -18.5, -16.3], "optB88-vdW": [-23.5, -19.6, -16.9, -14.9], "HSE06-D3(BJ)": [-27.2, -22.6, -19.4, -17.1], "spread": [3.7, 3.0, 2.5, 2.2]}, "log10_rate_per_site_per_second_if_it_were_the_only_reaction": {"r²SCAN+rVV10": [-22.5, -18.0, -14.9, -12.7], "rev-vdW-DF2": [-21.6, -17.3, -14.3, -12.1], "optB88-vdW": [-19.3, -15.4, -12.8, -10.8], "HSE06-D3(BJ)": [-23.0, -18.4, -15.3, -13.0], "spread": [3.7, 3.0, 2.5, 2.2]}}, {"equation": "RuCp₂ → Ru(C₅H₅)* + C₅H₅*, opening one of the face's Si–Si bonds", "note": "A constrained structure stands in for its transition state, so its rate is rough.", "vibrations": "calculated and estimated", "over_its_transition_state_from_the_bound_molecule": {"log10_prefactor_per_second_at_250_C": 13.2, "log10_rate_constant_per_second": {"r²SCAN+rVV10": [-25.6, -18.2, -13.2, -9.5], "rev-vdW-DF2": [-24.0, -16.9, -12.0, -8.5], "optB88-vdW": [-24.1, -17.0, -12.1, -8.6], "HSE06-D3(BJ)": [-26.2, -18.7, -13.5, -9.8], "ωB97M-V": [-30.6, -22.2, -16.5, -12.4], "spread": [6.6, 5.3, 4.5, 3.9]}}, "log10_rate_per_site_per_second_if_it_were_the_only_reaction": {"r²SCAN+rVV10": [-33.7, -27.0, -22.5, -19.2], "rev-vdW-DF2": [-32.2, -25.9, -21.5, -18.4], "optB88-vdW": [-30.7, -24.6, -20.5, -17.5], "HSE06-D3(BJ)": [-33.0, -26.5, -22.1, -18.8], "ωB97M-V": [-37.6, -30.2, -25.1, -21.5], "spread": [6.9, 5.6, 4.6, 4.0]}}]}, "run_times": ["placing of the adsorbate's starts, by geometry alone: 4 s on 4 vCPUs (AMD EPYC).", "relaxations with a learned potential, and not DFT, 2 runs (105 atoms): 3 to 32 s each on one shared H100.", "anneals by molecular dynamics, and relaxations with a learned potential, and not DFT, 2 runs (94 to 105 atoms): 26 to 77 s each on one shared H100.", "search for poses with the learned potential PET-MAD-S 1.6.0 and D3 (105 atoms): 1,107 s on 16 vCPUs (AMD EPYC).", "r²SCAN+rVV10 relaxation, with the learned potential PET-MAD choosing the steps, 14 runs (84 to 105 atoms): 37 to 487 s each on 16 vCPUs (AMD EPYC, Intel Xeon).", "r²SCAN+rVV10 single point, with a search for lower electronic states, 15 runs (84 to 105 atoms): 57 to 699 s each on 16 vCPUs (AMD EPYC, Intel Xeon).", "r²SCAN+rVV10 relaxation of a molecule in the DFT code, with the learned potential PET-MAD choosing the steps, 2 runs (11 to 21 atoms): 30 to 41 s each on 8 vCPUs (AMD EPYC).", "r²SCAN+rVV10 single point of a molecule in the DFT code, with a search for lower electronic states, 2 runs (11 to 21 atoms): 45 to 50 s each on 8 vCPUs (AMD EPYC).", "search for the step's paths with the learned potential PET-MAD and D3(BJ), 2 runs (105 atoms): 3,028 to 11,718 s each on 16 vCPUs (AMD EPYC, Intel Xeon).", "first guesses at the step's saddles with the learned potential PET-MAD and D3(BJ), 2 runs (105 atoms): 322 to 526 s each on 16 vCPUs (AMD EPYC).", "searches for saddles and their ends with a learned potential, and not DFT, 6 runs (105 atoms): 14 to 775 s each on one shared H100.", "turning groups about their bonds, with no energies, 2 runs: 2 to 3 s each on 4 vCPUs (Intel Xeon).", "checks of the proposed structures with the learned potential PET-MAD and D3(BJ), 2 runs (105 atoms): 273 to 334 s each on 8 vCPUs (Intel Xeon).", "r²SCAN+rVV10 search for saddles and their ends in the DFT code, with the learned potential PET-MAD choosing the steps, 2 runs (105 atoms): 2,544 to 14,953 s each on 32 vCPUs (AMD EPYC, Intel Xeon).", "rev-vdW-DF2 single point of a molecule in the DFT code, with a search for lower electronic states, 2 runs (11 to 21 atoms): 24 to 33 s each on 8 vCPUs (AMD EPYC, Intel Xeon).", "optB88-vdW single point of a molecule in the DFT code, with a search for lower electronic states, 2 runs (11 to 21 atoms): 22 to 34 s each on 8 vCPUs (AMD EPYC, Intel Xeon).", "HSE06-D3(BJ) single point of a molecule in the DFT code, with a search for lower electronic states (21 atoms): 8 s on one H200.", "HSE06-D3(BJ) single point of a molecule in the DFT code, with a search for lower electronic states (11 atoms): 41 s on 8 vCPUs (Intel Xeon).", "rev-vdW-DF2 single point, with a search for lower electronic states, 5 runs (84 to 105 atoms): 52 to 279 s each on 16 vCPUs (AMD EPYC, Intel Xeon).", "optB88-vdW single point, with a search for lower electronic states, 5 runs (84 to 105 atoms): 68 to 286 s each on 16 vCPUs (Intel Xeon).", "HSE06-D3(BJ) single point, with a search for lower electronic states, 5 runs (84 to 105 atoms): 251 to 986 s each on 16 vCPUs (AMD EPYC, Intel Xeon).", "rev-vdW-DF2 single points on 5 structures in the DFT code, with a search for lower electronic states (105 atoms): 356 s on 16 vCPUs (AMD EPYC).", "optB88-vdW single points on 5 structures in the DFT code, with a search for lower electronic states (105 atoms): 498 s on 16 vCPUs (AMD EPYC).", "HSE06-D3(BJ) single points on 5 structures in the DFT code, with a search for lower electronic states (105 atoms): 2,325 s on 16 vCPUs (AMD EPYC).", "search for the lowest product with the learned potential PET-MAD and D3(BJ) (105 atoms): 1,015 s on 16 vCPUs (AMD EPYC).", "r²SCAN+rVV10 search near a path's top in the DFT code, with the learned potential PET-MAD choosing the steps (105 atoms): 359 s on 16 vCPUs (Intel Xeon).", "ωB97M-V single point, with a search for lower electronic states, 4 runs (84 to 105 atoms): 1,958 to 6,910 s each on 16 vCPUs (AMD EPYC, Intel Xeon).", "a run of the DFT code that needed more memory (105 atoms): 1,644 s on 16 vCPUs (AMD EPYC).", "ωB97M-V single point, with a search for lower electronic states (105 atoms): 1,785 s on 32 vCPUs (Intel Xeon).", "ωB97M-V single point of a molecule in the DFT code, with a search for lower electronic states (21 atoms): 20 s on one H200.", "r²SCAN+rVV10 force constants by finite differences in the DFT code, 11 runs (84 to 105 atoms): 105 to 2,963 s each on 16 vCPUs (AMD EPYC, Intel Xeon).", "r²SCAN+rVV10 force constants by finite differences in the DFT code, 2 runs (11 to 21 atoms): 527 to 1,027 s each on 8 vCPUs (AMD EPYC, Intel Xeon).", "single points of a molecule or a capped cluster in HSE06-D3(BJ), ωB97M-V, r²SCAN+rVV10, in a triple-zeta basis, in the DFT code, 3 runs (11 to 30 atoms): 14 to 78 s each on 8 vCPUs (Intel Xeon).", "single points of a molecule or a capped cluster in HSE06-D3(BJ), ωB97M-V, r²SCAN+rVV10, in a triple-zeta basis, in the DFT code, 5 runs (40 to 51 atoms): 163 to 358 s each on 16 vCPUs (AMD EPYC, Intel Xeon)."]}